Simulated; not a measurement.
{"formula": "ZrMn3B2", "space_group": "P6/mmm", "property": "Bader charges", "method": {"name": "r²SCAN, with Bader's analysis of the density", "program": "our DFT code", "known_error": "In our tests on over 100 crystals, our DFT code's and VASP's mean charges of an element differed by 0.01 e in the median, and by about 0.3 e at most, in perchlorates, where our DFT code's match a calculation with all the electrons."}, "notes": ["A Bader charge is not an oxidation state: in a salt it's usually smaller, and in an alloy it also counts how the atoms share the space.", "Our own script averages the atoms' charges, and gives any maximum of the density on a bond between two like atoms of a non-metal or metalloid to those atoms.", "Electrons between the atoms, as in an electride, count as an atom's unless the density has a maximum there.", "The remaining notes are on the crystal's structure and ground state.", "r²SCAN can give a metal moments that are too large, or that the real one lacks, and can choose the wrong order."], "caution": "The crystal's structure or ground state is in some doubt; see the notes after the results.", "structure": {"cell": {"a": 5.027, "c": 3.117}, "sites": [["Zr", "1a", 0, 0, 0], ["Mn", "3g", 0.5, 0, 0.5], ["B", "2c", "1/3", "2/3", 0]], "relaxed_in": "r²SCAN", "starting_structure": "a calculated one from the Alexandria database"}, "values": {"mean_charges_e": {"Zr": 1.57, "Mn": 0.17, "B": -1.04}, "mean_basin_volumes_Å3": {"Zr": 13.7, "Mn": 11.3, "B": 10.3}}, "ground_state": {"method": "r²SCAN", "program": "our DFT code", "energy_above_hull_meV_per_atom": 152, "magnetic_order": "ferromagnetic"}, "notes_on_the_results": {"notes": ["The remaining notes are on the crystal's structure and ground state.", "Another structure of this formula, one built by analogy in space group R-3m, lies 6 meV per atom below the crystal."]}, "run_times": {"this_property": ["Our DFT code, r²SCAN single point with Bader charges (6 atoms, 1,600 k-points, spin-polarised): 73 s on 4 vCPUs (Intel Xeon)."]}}